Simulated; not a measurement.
{"formula": "Zr2GaBi3", "space_group": "P-4m2", "property": "Bader charges", "method": {"name": "r²SCAN, with Bader's analysis of the density", "program": "our DFT code", "known_error": "In our tests on over 100 crystals, our DFT code's and VASP's mean charges of an element differed by 0.01 e in the median, and by about 0.3 e at most, in perchlorates, where our DFT code's match a calculation with all the electrons."}, "notes": ["Sites are numbered by element in the order of the structure's list, and are given only where an element's atoms differ by 0.05 e or more.", "A Bader charge is not an oxidation state: in a salt it's usually smaller, and in an alloy it also counts how the atoms share the space.", "Our own script averages the atoms' charges, and gives any maximum of the density on a bond between two like atoms of a non-metal or metalloid to those atoms.", "Electrons between the atoms, as in an electride, count as an atom's unless the density has a maximum there.", "The values leave out spin–orbit coupling."], "structure": {"cell": {"a": 4.054, "c": 8.933}, "sites": [["Zr", "2g", 0, 0.5, 0.2582], ["Ga", "1a", 0, 0, 0], ["Bi", "1b", 0.5, 0.5, 0], ["Bi", "2g", 0, 0.5, 0.6186]], "relaxed_in": "r²SCAN", "starting_structure": "a calculated one from the Alexandria database"}, "values": {"mean_charges_e": {"Zr": 1.37, "Ga": -0.41, "Bi": -0.78}, "charges_of_unlike_sites_e": {"Bi1": -0.65, "Bi2": -0.84}, "mean_basin_volumes_Å3": {"Zr": 16.6, "Ga": 20.6, "Bi": 31.0}}, "ground_state": {"method": "r²SCAN", "program": "our DFT code", "energy_above_hull_meV_per_atom": 49, "magnetic_order": "none"}, "run_times": {"this_property": ["Our DFT code, r²SCAN single point with Bader charges (6 atoms, 576 k-points): 19 s on 4 vCPUs (AMD EPYC)."]}}